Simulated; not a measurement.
{"formula": "SrZrSe3", "space_group": "Pnma", "property": "band gap under pressure", "method": {"name": "r²SCAN+rVV10, from cells of slightly less and more volume with the shape and atoms relaxed, at 0 K", "program": "dft", "known_error": "In our tests of r²SCAN on nine mostly stiff crystals without moments, the gap's dE/d ln V was on average 1.0 eV from the measured one and its dE/dP 7 meV per GPa, though a soft crystal's error per GPa can be many times that."}, "caution": "Some of these results are doubtful; see the notes after them.", "structure": {"cell": {"a": 8.955, "b": 3.968, "c": 14.495}, "sites": [["Sr", "4c", 0.0619, 0.25, 0.1782], ["Zr", "4c", 0.3293, 0.25, 0.9429], ["Se", "4c", 0.2082, 0.25, 0.7813], ["Se", "4c", 0.3398, 0.25, 0.5139], ["Se", "4c", 0.4815, 0.25, 0.108]], "relaxed_in": "r²SCAN+rVV10", "starting_structure": "a calculated one from the Materials Project"}, "values": {"gap_slope_with_pressure_meV_per_GPa": null, "gap_slope_with_log_volume_eV": null, "least_direct_gap_slope_with_log_volume_eV": null, "hydrostatic_bulk_modulus_GPa": 51.8}, "ground_state": {"method": "r²SCAN+rVV10", "program": "dft", "energy_above_hull_meV_per_atom": 0, "band_gap_eV": 0.39, "magnetic_order": "none"}, "notes_on_the_results": {"notes": ["With 1% less and more volume (steps of 0.01 in ln V), and the shape and atoms relaxed, the pressure changes by +0.53 and −0.51 GPa, which is a bulk modulus of 51.8 GPa. Each 1% of volume changes a by 0.50%, b by 0.24% and c by 0.26%.", "The r²SCAN+rVV10 gap changes by −27 meV when squeezed and by +32 meV when stretched. Those make no single slope. The squeezed side alone gives a dE/d ln V of 2.67 eV and the stretched side 3.20, and neither counts as a result.", "The least direct gap changes by −27 meV when squeezed and by +32 meV when stretched. Those make no single slope. The squeezed side alone gives a dE/d ln V of 2.67 eV and the stretched side 3.20, and neither counts as a result.", "The remaining notes are on the crystal's structure and ground state.", "In r²SCAN+rVV10, a gap as narrow as this crystal's is often half the real one, or less."]}, "run_times": {"this_property": ["r²SCAN+rVV10 relaxation in a fixed cell, 8 runs (20 atoms, 84 k-points): from 17 s (1 step) to 43 s (4 steps) on 16 vCPUs (AMD EPYC), summing to 4.0 min.", "r²SCAN+rVV10 single point with band energies, 3 runs (20 atoms, 48 k-points): from 17 s (bands at 27 k-points) to 21 s (bands at 46 k-points) on 16 vCPUs (AMD EPYC), summing to 57 s.", "Together these used 79 vCPU-minutes."]}}